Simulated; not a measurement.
{"formula": "LiMg2RuH7", "space_group": "P6_3/mmc", "property": "point defect", "of": {"defect": "Mg on Ru's site"}, "method": {"name": "DD-RSH-CAM supercell at one k-point, with the atoms held where r²SCAN left them after a search in PBEsol, and corrected for its size", "program": "VASP 6.6.1, with our DFT code for the band gap and the permittivities, and pydefect 0.10.1 for the correction"}, "notes": ["Charges from +2 to −2 were calculated, in a supercell of 88 atoms whose images lie 9.4 Å apart. There, at one mean-value k-point, away from Γ, VASP relaxed 16 defect structures with PBEsol, and then, with r²SCAN, the best at each charge that the defect held. A relaxation stops, often at its first step in the second functional, once it is predicted to gain under 4 meV more in the first or 8 meV in the second, and that gain is counted. One that runs out of steps may have up to 50 meV left. The size correction (after Kumagai and Oba) uses a static permittivity of 6 to 22 by axis.", "VASP then ran DD-RSH-CAM on three of the defect's structures and on the perfect cell, with the atoms held. Those are the states that were stable in r²SCAN or might become so, and the hybrid hasn't tested any other charge. The valence-band top is the perfect cell's highest level, moved by r²SCAN's step from its k-point to the true top, and the gap of 6.0 eV is DD-RSH-CAM's by our DFT code. DD-RSH-CAM's share of exact exchange falls from 100% at short range to 25% at long range, which is the inverse of the crystal's electronic permittivity, and is half way between at 0.4 Å. Where a band edge is made of d levels whose shell isn't full, DD-RSH-CAM's gap can be far too wide: by 1 to 3 eV in the monoxides from MnO to NiO (Liu et al., 2020, J. Phys.: Condens. Matter 32, 015502). In our tests it is 0.7 eV too wide in TiO₂, whose shell is empty, and in LiCoO₂, whose cobalt has no moment, it is 6.5 eV where HSE06 gives 4.2.", "An electron that might trap itself beside it wasn't sought. This Mg has no valence electron left to give once the defect's charge is 0, so at +2 the further holes are on the host's atoms. Only the nearest neighbours are listed, so longer bonds may be left out.", "The remaining notes are on the crystal's structure and ground state.", "The gap in r²SCAN is typically 20 to 30% too narrow, by our tests."], "structure": {"cell": {"a": 4.676, "c": 10.605}, "sites": [["Li", "2b", 0, 0, 0.25], ["Mg", "4f", "1/3", "2/3", 0.0755], ["Ru", "2a", 0, 0, 0], ["H", "2c", "1/3", "2/3", 0.25], ["H", "12k", 0.1658, 0.3316, 0.5951]], "relaxed_in": "r²SCAN", "starting_structure": "a measured one, of the deuterated compound, from the Crystallography Open Database"}, "values": {"host_band_gap_eV": 6.05, "stable_charges": [2, 0], "transition_levels": [{"charges": "+2/0", "above_valence_band_eV": 3.63, "below_conduction_band_eV": 2.42}]}, "ground_state": {"method": "r²SCAN", "program": "our DFT code", "energy_above_hull_meV_per_atom": 0, "magnetic_order": "none"}, "notes_on_the_results": {"notes": ["As the Fermi level rises through the gap, the defect's charge goes from +2 to 0. (+2/0) lies 3.63 eV above the valence-band top and 2.42 eV below the conduction-band bottom. It takes more than one electron at once (negative U), and there the charge +1 lies 0.40 eV higher. No negative state was found to be stable in the gap.", "Counting from the valence-band top, the study from r²SCAN's energies, in HSE06's gap of 4.5 eV, has (+2/0) at 2.75 eV. That puts (+2/0) 1.80 eV below HSE06's conduction-band bottom.", "At a charge of 0, it has 6 H at 1.83 Å, where Ru had 6 H at 1.68 Å. At a charge of +2, it has 5 H at 1.77 to 1.87 Å, where Ru had 6 H at 1.68 Å (of which 1 H is now 2.88 Å away), and one H atom has moved 1.9 Å away from the defect's site."], "on_the_method": {"known_error": "This sort of defect wasn't checked systematically, but donors' levels deeper than 0.1 eV were 0.4 eV from measured ones on average, and anion vacancies' 0.2 eV."}}, "run_times": {"this_property": ["Our DFT code, r²SCAN DFPT permittivity and Born charges with their ground state (22 atoms, 75 k-points, further k-points of its own for the field's response): 11 s on 16 vCPUs (AMD EPYC).", "Our DFT code, RPA@r²SCAN dielectric matrix at one q-point with its ground state (22 atoms, 4 k-points, 838 empty bands, 150 eV screening cutoff): 17 s on 16 vCPUs (Intel Xeon).", "Our DFT code, DD-RSH-CAM single point (22 atoms, 32 k-points): 37 s on 16 vCPUs (Intel Xeon).", "Our DFT code, DD-RSH-CAM's screened stand-in single point with band energies (22 atoms, 32 k-points, bands at 1 k-point): 37 s on 16 vCPUs (Intel Xeon).", "Our DFT code, r²SCAN single point (22 atoms, 75 k-points): 7 s on 4 vCPUs (Intel Xeon).", "Our DFT code, HSE06 single point with band energies (22 atoms, 32 k-points, bands at 1 k-point): 15 s on 16 vCPUs (Intel Xeon).", "Our DFT code, r²SCAN single point with band energies (22 atoms, 108 k-points, bands at 4 k-points): 9 s on 4 vCPUs (Intel Xeon).", "Our DFT code, r²SCAN DFPT Γ-point phonons, permittivity and Born charges with their ground state (22 atoms, 75 k-points, further k-points of its own for the field's response): 27 s on 16 vCPUs (AMD EPYC).", "pydefect, finite-size charge corrections, 16 runs: 2 to 4 s each on 4 vCPUs, summing to 48 s.", "Its runs, timed or not, include those on the perfect crystal, and the semilocal search for the defect's structures."]}}